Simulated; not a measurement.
{"formula": "SrMnAsO6", "space_group": "P312", "property": "electric field gradients and quadrupole couplings", "method": {"name": "r²SCAN+U (U = 1.7 eV on Mn)", "program": "dft", "known_error": "In our tests on 74 crystals, none a known magnet or with a U, 83 quadrupole couplings lay typically 10% from the measured ones, but small ones can be far off, and in four salts with nearly degenerate d orbitals Fe's Mössbauer splittings were mostly 1.6 to 3 times too large."}, "notes": ["The gradients are for atoms at rest. Vzz is the tensor's principal value of largest size. A coupling is the size of eQVzz/h, for the isotope's tabulated quadrupole moment Q (Stone, IAEA, INDC(NDS)-0833, 2021).", "The gradients are those of the magnetic state, whose order, uneven filling of the orbitals or slight distortion can give a site a gradient or an asymmetry that the structure's symmetry forbids. Where it makes a site's atoms differ, the largest is given. An NQR line leaves out the hyperfine field of that order, which would split it.", "The remaining notes are on the crystal's structure and ground state.", "r²SCAN+U can choose the wrong magnetic order, or give one to a crystal that really has none."], "caution": "Some of these results are doubtful; see the notes after them.", "structure": {"cell": {"a": 4.905, "c": 5.447}, "sites": [["Sr", "1a", 0, 0, 0], ["Mn", "1d", "1/3", "2/3", 0.5], ["As", "1f", "2/3", "1/3", 0.5], ["O", "6l", 0.3871, 0.0075, 0.3082]], "relaxed_in": "r²SCAN+U (U = 1.7 eV on Mn)", "starting_structure": "a calculated one from the Alexandria database"}, "values": {"sites": {"Sr": {"Vzz_1e21_V_per_m2": -7.58, "asymmetry": 0.0, "isotope": "87Sr", "quadrupole_coupling_size_MHz": 55.9, "highest_NQR_line_MHz": 9.32}, "Mn": {"Vzz_1e21_V_per_m2": -1.47, "asymmetry": 0.0, "isotope": "55Mn", "quadrupole_coupling_size_MHz": 11.8, "highest_NQR_line_MHz": 3.53}, "As": {"Vzz_1e21_V_per_m2": 0.52, "asymmetry": 0.0, "Vzz_axis": "along c", "isotope": "75As", "quadrupole_coupling_size_MHz": 3.91, "highest_NQR_line_MHz": 1.96}, "O": {"Vzz_1e21_V_per_m2": 7.29, "asymmetry": 0.8, "isotope": "17O", "quadrupole_coupling_size_MHz": 4.51, "highest_NQR_line_MHz": 1.23}}}, "ground_state": {"method": "r²SCAN+U", "program": "dft", "energy_above_hull_meV_per_atom": 107, "magnetic_order": "ferromagnetic"}, "notes_on_the_results": {"notes": ["By Löwdin's projections, As's p orbital along the axis of Vzz holds 0.65 electrons, and the two across it 0.66 each on average. These counts move charge from anions to cations, so they compare only between sites with like neighbours, and to about 0.03 electron. In our tests an imbalance of under 0.2 electron followed the gradient poorly.", "At Sr, Mn and O, a coarser mesh of k-points may change the gradient by up to a quarter, or by 0.04 × 10²¹ V/m² where it is small.", "Where the asymmetry is near 1, Vzz's sign and axis say little.", "The remaining notes are on the crystal's structure and ground state.", "The Mn ions lie on a symmetry axis and, by a rough count from the net moment, may have their d level partly filled, and no run started from a Jahn–Teller distortion that alternates from ion to ion. So r²SCAN+U could have missed a gap that needs such a distortion, or an order of the orbitals or charges.", "The electrons with a U may settle in several states, and this is the lowest that a search found in this cell.", "The crystal comes out as a metal with its U, which suits insulators: a U favours moments, and an order of charges or orbitals that would open a gap can be missed."]}, "run_times": {"this_property": ["r²SCAN+U single point with electric field gradients, 2 runs (9 atoms, spin-polarised): 38 s (2,028 k-points) and 78 s (4,335 k-points) on 16 vCPUs (AMD EPYC).", "r²SCAN+U single point (9 atoms, 10×10×10 k-mesh, spin-polarised): 28 s on 16 vCPUs (AMD EPYC).", "Together these used 38 vCPU-minutes."]}}